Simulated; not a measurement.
{"formula": "GaAlP2", "space_group": "I-42d", "property": "a calculation that gave no result", "of": {"calculation": "a search for hops corrected by DFT", "settings": {"ion": "P", "by": "vacancy", "directions": 3}}, "method": {"name": "a search for hops corrected by DFT, for the crystal as relaxed in r²SCAN", "program": "UPET 0.3.1, and the DFT code"}, "notes": ["The remaining notes are on the crystal's structure and ground state.", "The gap in r²SCAN is typically 20 to 30% too narrow, by our tests."], "structure": {"cell": {"a": 5.465, "c": 10.935}, "sites": [["Ga", "4a", 0, 0, 0], ["Al", "4b", 0, 0, 0.5], ["P", "8d", 0.2496, 0.25, 0.125]], "relaxed_in": "r²SCAN", "starting_structure": "a calculated one from the Alexandria database"}, "ground_state": {"method": "r²SCAN", "program": "dft", "energy_above_hull_meV_per_atom": 4, "magnetic_order": "none"}, "notes_on_the_results": {"notes": ["No barrier is given for P by vacancies in all three directions, since DFT didn't settle the saddle in 10 steps from the learned potential's structure. The search ran in the learned potential PET-MAD, in a supercell of 64 atoms that repeats every 10.9 Å, with the crystal's lattice held. The vacancy is made by removing P³⁻, against a uniform background charge. A real vacancy may take a lower charge than that. Energies are counted from the vacancy's lowest form, and the potential's values, in the same supercell, are in brackets. Those values and all of the potential's other figures below come from structures that the potential relaxed and DFT didn't. The hop calculated in r²SCAN is one of 3.86 Å along ⟨201⟩, with its saddle at 2.21 eV (2.58). DFT's steps broke off before they had settled the saddle at 2.21 eV, so that energy is only the last step's, and is no result. The potential's own energies, on structures that it relaxed and DFT didn't, give 2.58 eV in this supercell. Taken as they stand, DFT's give a path in all three directions at 2.21 eV. That figure comes from a run that broke down, so it is no result. In the supercell the potential has 2.50 eV for the saddle that limits its own easiest path, and on the same structures, with no atom moved, a second potential, PET-OMat, has 2.23 eV."]}, "run_times": {"this_calculation": ["The learned potential PET-MAD, relaxations and nudged elastic bands for a vacancy's hops, then single points of the smaller cell in PET-OMat (63 atoms, at least 7 paths, minima and saddles relaxed again with 319 atoms): 73 min on 16 vCPUs (AMD EPYC).", "The learned potential PET-MAD, finite-difference Hessian to precondition DFT's steps, 2 runs (63 atoms): 52 to 58 s each on 4 vCPUs (AMD EPYC).", "r²SCAN single point, 20 runs (63 atoms, 1 k-point, charged cell): 13 to 23 s each on 4 vCPUs (AMD EPYC), summing to 5.5 min.", "Together these used 20 vCPU-hours."]}}